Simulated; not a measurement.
{"step": "Al(N(CH3)2)2Br* → Al(N(CH3)2)Br* + N(CH3)2*", "face": "γ-TiAl(110)", "about": "Part of a network of reactions for the thermal atomic layer deposition of TiAl on itself. The slab was cut from the crystal at rev-vdW-DF2's lattice (a = 2.808, c = 4.064 Å), and is 8.4 Å thick, with its lowest 57% of atoms held and Al outermost. Its indices are those of the usual four-atom cell, whose a is √2 times that one. In rev-vdW-DF2 it had the lowest surface energy, by only 1 to 3%, of 8 endings of 5 low-index faces that aren't polar, each in its smallest cell, at chemical potentials midway between those of the film's equilibria with its two neighbouring solids. In rev-vdW-DF2's tests of this slab with Cl, CO and an adatom, a finer k-mesh than the energies' moved an energy of adsorption by up to 0.02 eV (1.3%), a wider cell (where the site was the same) by 0.02 eV (1.4%), and more held layers by 0.09 eV (6.0%), where the percentages are of those energies' mean size. The film is taken to be this form of the crystal, though it may grow in another, or be amorphous. The clean slab has no moment in rev-vdW-DF2, but r²SCAN+rVV10 has a magnetic state that is 5 meV an atom lower, which isn't used.", "method": "Plane-wave PAW DFT in our DFT code. rev-vdW-DF2 made the structures and vibrations, from starts that learned potentials proposed, and r²SCAN+rVV10, optB88-vdW and RPBE are single points on those structures. optB88-vdW is close kin to rev-vdW-DF2, so their agreement shows little, and RPBE has no dispersion, so it binds large fragments too weakly. A star marks what is adsorbed. Each fragment is alone in its cell on a clean face, where a film that grows is crowded and rough. Energies are electronic, with no zero-point energy unless they say so. The slab is Al48Ti36, with its lowest 48 atoms held, in a cell of 1.37 nm² by 27.5 Å, with a dipole correction. Its k-mesh is 2×2 shifted for structures and 3×3 for energies, which are extrapolated from a Gaussian smearing of 0.2 eV. Each energy had a search for lower electronic states. rev-vdW-DF2's also tested for a magnet, and the other methods have spin only where it found one. Wavenumbers are with the slab held still, so by the reduced mass the stretch of a bond to one of its atoms is too low, by up to about half where that atom is much the lighter. Reactants and products are each at their lowest found, and apart, from runs that aren't among those timed here. Free molecules and solids were relaxed in rev-vdW-DF2 too, in cells and meshes of their own, and each method has one cutoff for them and the slab. Atoms count as bonded within 1.22 times the sum of their covalent radii plus 0.1 Å, and hollows of different stacking aren't told apart.", "search": "The learned potential PET-MAD began 18 scans and 40 guesses with the bonds half made, and refined the lowest, which it also tried at 24 other places. Another learned potential climbed from 32 copies of the lowest tops. DFT tried 3 of the lowest paths, and a lower one may exist. Moves between sites and conformers are taken to be faster than the step. One calculator jumped between all these structures, which is the likely cause of any warning on its trajectory's energy.", "known_errors": ["Against 15 barriers of small molecules on Ru, Rh, Ir and NiAl, derived from measurements (three are those of functionals that match molecular beams, one of them RPBE), the mean absolute error was 0.41 eV (46% of the mean size) in rev-vdW-DF2, 0.50 (55%) in r²SCAN+rVV10, 0.35 (39%) in optB88-vdW and 0.16 (18%) in RPBE. On average rev-vdW-DF2 put the 7 from the gas 0.56 eV (77%) too low, the 5 splittings on the surface 0.29 eV (31%) too low and the 3 recombinations 0.28 eV (22%) too high. In rev-vdW-DF2, 29 differences between them of over 0.2 eV (0.87 on average) were 58% off, and 86% had the right sign. So rev-vdW-DF2 missed our pass mark (0.2 eV and 25%, with differences under 50% off and 85% right in sign). RPBE met it. Trends between faces are barely tested. No measured case had a halogen, a precursor or a large ligand, or was on Mo or a silicide.", "In all 26 whole reactions that were checked against tabulated enthalpies (of metal halides, carbonyls and RuO₄), all four methods put the way from the gaseous precursor to the film too far uphill, by a mean 1.6 to 1.9 eV a molecule (47% to 57% of the mean size). Their spread doesn't show this error, and how it's shared among the steps is unknown.", "A random 162 steps were searched again on PET-MAD alone, about three times as hard and from another seed. In rev-vdW-DF2 its top was over 0.1 eV lower (about 14% of a typical barrier) in 24, and that much higher in 11. Only 10 of the lower ones were converged saddles that lead to the products, and those were at most 0.5 eV lower.", "As a test of the program alone, VASP made r²SCAN+rVV10 single points on the same structures for 1099 steps of smaller fragments without spin. Its barriers differed from our DFT code's by a mean 0.004 eV (0.6% of their mean size), and by at most 0.03."], "outcome": "The top is a saddle that was converged on DFT's forces, with a negative curvature along its mode. DFT relaxations from its two sides gave the structures before and after it. Those could stop at 0.05 eV/Å, so either may be a shelf and no true minimum.", "top_above_the_reactants_eV": {"rev-vdW-DF2": 0.8, "r²SCAN+rVV10": 0.88, "optB88-vdW": 0.81, "RPBE": 0.78, "range": "0.10 eV, 12% of their mean size (0.08 eV without RPBE)"}, "top_above_the_free_molecule_eV": {"rev-vdW-DF2": -2.07, "r²SCAN+rVV10": -2.18, "optB88-vdW": -2.09, "RPBE": -0.62, "range": "1.56 eV, 90% of their mean size (0.11 eV without RPBE)", "signs": "agree"}, "reaction_energy_eV": {"rev-vdW-DF2": 0.09, "r²SCAN+rVV10": 0.15, "optB88-vdW": 0.13, "RPBE": -0.02, "range": "0.17 eV, of values near zero (0.06 eV without RPBE)", "signs": "too near zero to tell"}, "rates": {"about": "By transition-state theory, at kT/h over the highest in free energy of the top and the two sides, with no tunnelling, diffusion or count of equivalent paths. Where two fragments meet, a constant is per site, and is to be multiplied by both coverages. The adsorbate's atoms vibrate harmonically on a rigid slab, with imaginary modes and those under 50 cm⁻¹ raised to that, which understates the entropy of what is loosely bound.", "°C": [200, 300, 400], "forward": {"rev-vdW-DF2_zero_point_change_to_the_top_eV": -0.05, "rev-vdW-DF2_prefactor_over_the_top_at_300_°C_per_s": "1.3e+13", "log10_rate_constant_per_s": {"rev-vdW-DF2": [5.0, 6.5, 7.5], "r²SCAN+rVV10": [4.2, 5.8, 6.9], "optB88-vdW": [4.9, 6.4, 7.4], "RPBE": [5.2, 6.7, 7.7], "range": [1.0, 0.9, 0.8], "range_without_RPBE": [0.8, 0.7, 0.6]}}, "backward": {"rev-vdW-DF2_zero_point_change_to_the_top_eV": -0.01, "rev-vdW-DF2_prefactor_over_the_top_at_300_°C_per_s": "2.8e+12", "log10_rate_constant_per_s": {"rev-vdW-DF2": [5.0, 6.3, 7.2], "r²SCAN+rVV10": [4.8, 6.1, 7.1], "optB88-vdW": [5.3, 6.6, 7.5], "RPBE": [4.1, 5.5, 6.6], "range": [1.2, 1.1, 0.9], "range_without_RPBE": [0.5, 0.5, 0.4]}}, "from_the_gas": {"about": "Of an ideal gas that is trapped at every collision, and then either leaves or takes this step, on 15 sites a nm².", "collisions_per_site_and_s_at_10_Pa": [5800.0, 5300.0, 4800.0], "log10_chance_per_collision": {"rev-vdW-DF2": [0.0, 0.0, 0.0], "r²SCAN+rVV10": [0.0, 0.0, 0.0], "optB88-vdW": [0.0, 0.0, 0.0], "RPBE": [-0.7, -1.6, -2.3], "range": [0.7, 1.6, 2.3], "range_without_RPBE": [0.0, 0.0, 0.0]}}}, "in_rev-vdW-DF2": {"apart": {"Al(N(CH3)2)2Br*": "Al to 4 Al and 1 Ti; N to 1 Al (×2)", "Al(N(CH3)2)Br*": "Al to 4 Al and 1 Ti; N to 1 Al", "N(CH3)2*": "N to 2 Al"}, "along_the_path": {"before": {"eV_against_the_top_on_the_structures_mesh": -0.51, "parting_Al1–N7_Å": 1.98, "bonded": "Al to 2 Al and 1 Ti; N to 1 Al (×2)"}, "top": {"eV_against_the_top_on_the_structures_mesh": 0.0, "parting_Al1–N7_Å": 2.98, "bonded": "Al to 4 Al and 1 Ti; N to 1 Al (×2)"}, "after": {"eV_against_the_top_on_the_structures_mesh": -0.62, "parting_Al1–N7_Å": 3.87, "bonded": "Al to 4 Al and 1 Ti; N to 2 Al; N to 1 Al"}}, "at_the_top": {"bonds_to_the_slab_Å": {"Al1–Ti(s)": [2.66], "Al1–Al(s)": [2.69, 2.81, 2.94, 3.1], "N7–Al(s)": [1.9], "N16–Al(s)": [2.02]}, "own_bonds_Å": {"Al1–Br2": 2.35, "C3–N7": 1.46, "N7–C8": 1.46, "Al1–N16": 1.97, "C12–N16": 1.48, "N16–C17": 1.48}, "bader_charge_e": -1.45, "bader_charges_e": {"Al1": 1.01, "Br2": -0.78, "C3": 0.33, "N7": -1.36, "C8": 0.32, "C12": 0.28, "N16": -1.52, "C17": 0.3}, "work_function_eV": {"clean": 4.29, "with_it": 4.15}, "d_band_centre_of_the_bonded_atoms_when_clean_eV": 1.13, "largest_move_of_a_slab_atom_Å": 0.26, "wavenumbers_cm-1": "106i 34 41 72 92 114 132 145 155 166 192 197 225 246 264 273 278 280 335 350 380 447 486 507 892 921 1022 1031 1065 1072 1096 1109 1119 1133 1206 1212 1382 1384 1403 1408 1410 1416 1425 1432 1434 1439 1448 1455 2808 2849 2873 2899 2904 2905 2944 2954 2979 2987 2991 3064", "structure_Å": "Al1 0.00 0.00 1.44; Br2 -1.46 -0.37 3.25; C3 3.08 -2.41 2.80; H4 3.91 -1.85 2.35; H5 2.94 -2.06 3.85; H6 3.39 -3.47 2.85; N7 1.85 -2.26 2.03; C8 0.80 -3.06 2.64; H9 -0.14 -2.99 2.07; H10 1.08 -4.14 2.69; H11 0.60 -2.73 3.68; C12 0.71 2.47 2.67; H13 1.44 3.30 2.75; H14 -0.12 2.81 2.03; H15 0.31 2.26 3.68; N16 1.35 1.26 2.11; C17 2.41 0.84 3.04; H18 3.02 0.05 2.59; H19 1.99 0.46 3.99; H20 3.07 1.69 3.27; Ti(s) -0.11 -0.20 -1.21; Al(s) 1.91 -1.67 0.23; Al(s) -2.25 -1.58 0.00; Al(s) 1.98 1.32 0.19; Al(s) -2.27 1.21 0.01"}}, "notes": ["No barrier was sought between the gas and its adsorbed state."], "run_times": ["a search for a fragment's poses with the learned potential PET-MAD (104 atoms): 743 s on 16 vCPUs (Intel Xeon).", "a search for a step's saddles with the learned potential PET-MAD (104 atoms): 1,514 s on 16 vCPUs (Intel Xeon).", "rev-vdW-DF2 search for a saddle and its ends in our DFT code, with the learned potential PET-MAD choosing the steps, 2 runs (104 atoms): 573 to 1,109 s each on 16 vCPUs (Intel Xeon).", "rev-vdW-DF2 relaxation of a slab in our DFT code (84 atoms): 24 s on 16 vCPUs (AMD EPYC).", "rev-vdW-DF2 single point on a slab in our DFT code, with a search for lower electronic states, 3 runs (84 to 104 atoms): 22 to 432 s each on 16 vCPUs (AMD EPYC).", "r²SCAN+rVV10 single point on a slab in our DFT code, with a search for lower electronic states, 2 runs (84 to 104 atoms): 122 to 185 s each on 16 vCPUs (AMD EPYC).", "optB88-vdW single point on a slab in our DFT code, with a search for lower electronic states, 2 runs (84 to 104 atoms): 37 to 110 s each on 16 vCPUs (AMD EPYC, Intel Xeon).", "RPBE single point on a slab in our DFT code, with a search for lower electronic states, 2 runs (84 to 104 atoms): 27 to 85 s each on 16 vCPUs (AMD EPYC).", "searches for saddles and their ends with a learned potential, and not DFT (104 atoms): 61 s on one shared H100.", "rev-vdW-DF2 force constants of an adsorbate by finite differences in our DFT code, 4 runs (104 atoms): 550 to 1,685 s each on 16 vCPUs (AMD EPYC, Intel Xeon)."]}